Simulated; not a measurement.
{"formula": "La2Ru2Cu", "space_group": "Immm", "property": "optical response and colour of a metal", "method": {"name": "r²SCAN", "program": "dft", "known_error": "In our tests on 21 metals, its reflectance near 633 nm missed the measured one by 4 percentage points in the median, but by 19 to 28 in copper, TiN and AuAl₂, and in an earlier test by 38 in VN."}, "notes": ["The spectrum is that of independent particles, without local fields or spin–orbit coupling. The free electrons' damping isn't calculated, but taken as 0.1 eV. The transitions between bands are smeared by 0.1 eV, and their lifetimes, which would smooth peaks and dips, are left out.", "A reflectance is a flat surface's at normal incidence, and the colour is that of its mirror reflection in daylight. They and ε are means over polarisations. The film is free-standing and has that mean ε, and the sunlight is AM1.5G. The sphere is far smaller than the wavelength, and a value for a range is a mean over photon energy. The dip is the lowest clear local minimum from 390 to 750 nm, and its place is only rough.", "r²SCAN puts the filled d bands of Cu too high, so any transitions from them begin too low, in a true metal by some tenths of an eV. r²SCAN misplaces the f levels of La, so the transitions from or to them are unreliable.", "The lowest plasmon is taken as the first energy at which ε₁ rises through zero with an ε₂ under 2, or under 5 if that zero is sharp. The strongest peak of energy loss can lie far higher. Over 8 eV ε₁ often grazes zero, so the plasmon can be many eV wide, and another zero could have counted. Its energy hasn't been tested against measurement."], "caution": "The crystal's structure or ground state is in some doubt; see the notes after the results.", "values": {"unscreened_plasma_energy_of_free_electrons_eV": 3.75, "least_unscreened_plasma_energy_over_polarisations_eV": 3.09, "polarisation_of_plasmon_and_onset": "along b", "lowest_plasmon_eV": 11.17, "interband_onset_eV": null, "reflectance_percent": {"450 nm": 56, "550 nm": 54, "633 nm": 54, "650 nm": 55}, "permittivity_at_633_nm": {"ε1": 5.8, "ε2": 25}, "dip_in_reflectance": {"wavelength_nm": 610, "reflectance_percent": 54}, "interband_ε2": {"0.5 eV": 42, "0.75 eV": 36, "1 eV": 31, "1.25 eV": 26, "1.5 eV": 25, "2 eV": 25, "3 eV": 20, "5 eV": 7.9}, "colour_CIELAB": {"L*": 79, "a*": 0, "b*": -2, "C*": 2}, "sunlight_absorbed_by_an_opaque_piece_percent": 43, "daylight_through_a_10_nm_film_percent": 18, "width_of_hyperbolic_range_eV": 0.0, "absorption_of_a_small_sphere_in_water_um2_per_um3": {"400 to 700 nm": 11, "700 to 1350 nm": 4.5}, "mean_interband_ε2_from_800_to_2500_nm": 31}, "structure": {"cell": {"a": 4.494, "b": 5.587, "c": 8.352}, "sites": [["La", "4i", 0, 0, 0.2858], ["Ru", "4g", 0, 0.2601, 0], ["Cu", "2b", 0, 0.5, 0.5]], "relaxed_in": "r²SCAN", "starting_structure": "a calculated one from the Alexandria database"}, "ground_state": {"method": "r²SCAN", "program": "dft", "energy_above_hull_meV_per_atom": 54, "magnetic_order": "none"}, "notes_on_the_results": {"notes": ["The free electrons' plasma energy is 3.75 eV (3.1 along a, 4.7 along b and 3.3 along c). The plasmon is given for light polarised along b, where the crystal conducts best. That polarisation's ε₁ first rises through zero at 1.92 eV, but with an ε₂ of 16 that is too damped to count as a plasmon. The lowest zero that is sharp, or has little loss, is the plasmon at 11.17 eV.", "For light polarised along b, the ε₂ of the transitions between bands is already over 1 at 0.3 eV, the lowest energy that is looked at, so no onset is given. A clear window, in which it stays under 1 just above the plasmon, is looked for only where the plasmon lies under 5 eV.", "At 633 nm, by axis, ε is 9.0 + 25i along a, 1.2 + 16i along b and 7.2 + 35i along c. Depending on the polarisation, it reflects 53% along a, 49% along b and 60% along c, a contrast of 11 points.", "The absorption of a small sphere of it in water has no strong, clear peak between 0.5 and 5 eV, but rises to 70 μm² per μm³ by 5 eV. The sphere's plasmon needs ε₁ near −3.5 and a small ε₂.", "From 0.55 eV to 1.92 eV, ε₁ is negative for one polarisation and positive for another, and that is the widest of several such stretches. But to count as hyperbolic it has to be larger in size than ε₂ in both, and no such range is 0.05 eV wide. Within that stretch it comes nearest at 0.74 eV, where ε is −4.0 + 43i along a, −14 + 43i along b and 10 + 31i along c.", "The remaining notes are on the crystal's structure and ground state.", "Started from a learned potential's guess instead, DFT relaxes the crystal into another form, with space group Immm and 21.50 Å³ per atom, which is 15 meV per atom lower, and which the energy above the hull doesn't count."]}, "run_times": {"this_property": ["r²SCAN single point with independent-particle optics (5 atoms, 576 k-points, 288-point k-mesh for the optics, 103 bands, k·p interpolation between the k-points): 67 s on 4 vCPUs (AMD EPYC)."]}}